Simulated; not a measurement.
{"formula": "K2ReF7", "space_group": "C2/c", "property": "band gap", "method": {"name": "HSE06, without phonons or spin–orbit coupling", "program": "dft", "known_error": "In our one test on a magnet of a 4d or 5d metal HSE06's gap was about 2 eV wider than the measured one, and in 44 magnetic insulators of 3d metals it missed by 0.7 eV on average."}, "notes": ["Excitations within a partly filled d shell can absorb light far below this gap.", "Spin–orbit coupling, which is left out, may change this gap.", "Coordinates of k are in the reciprocal axes of the conventional cell.", "The remaining notes are on the crystal's structure and ground state.", "The magnetic orders were compared without spin–orbit coupling, which is strong on Re, and can change which is lowest.", "r²SCAN can choose the wrong magnetic order, or give one to a crystal that really has none."], "caution": "The crystal's structure or ground state is in some doubt; see the notes after the results.", "structure": {"cell": {"a": 13.401, "b": 6.344, "c": 9.728, "beta": 132.13}, "sites": [["K", "8f", 0.1552, 0.1633, 0.2334], ["Re", "4e", 0, 0.7003, 0.25], ["F", "4e", 0, 0.3938, 0.25], ["F", "8f", 0.0809, 0.0472, 0.9087], ["F", "8f", 0.1055, 0.3005, 0.6789], ["F", "8f", 0.1564, 0.3911, 0.9968]], "relaxed_in": "r²SCAN", "starting_structure": "a calculated one from the Alexandria database"}, "values": {"band_gap_eV": 3.63, "gap_type": "indirect, but nearly direct", "valence_top_at": "Γ", "conduction_bottom_at": "zone-boundary point k = (0.5, 0.5, 0)", "least_direct_gap_eV": 3.64, "least_direct_gap_at": "zone-boundary point k = (0.5, 0.5, 0)", "band_gap_with_spin_orbit_eV": null}, "ground_state": {"method": "r²SCAN", "program": "dft", "energy_above_hull_meV_per_atom": 30, "band_gap_eV": 2.16, "band_gap_with_spin_orbit_eV": 1.89, "magnetic_order": "antiferromagnetic", "kind_of_order_is_decided_in_this_method": false}, "notes_on_the_results": {"notes": ["HSE06 with spin–orbit coupling isn't set up here for magnets. The change that the coupling makes in r²SCAN would leave a gap of 3.36 eV, but what it does to this partly filled shell there needn't hold in HSE06.", "The remaining notes are on the crystal's structure and ground state.", "The crystal lies 30 meV per atom above another structure of this formula, one built by analogy with a form of K₂NbF₇, in space group P2_1/c.", "The magnetic order is undecided, since the lowest states are too close to rank with confidence.", "The gap depends on the order: in r²SCAN and on the same k-points, another state, with a net moment of 2.0 μB per formula unit, has a gap that is 0.06 eV narrower."]}, "run_times": {"this_property": ["HSE06 single point with band energies (20 atoms, 36 k-points, bands at 3 k-points, spin-polarised): 79 s on 16 vCPUs (Intel Xeon)."]}}